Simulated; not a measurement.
{"formula": "V2WSe6", "space_group": "C2/m", "property": "magnetic ground state among collinear orders", "method": {"name": "r²SCAN+rVV10", "program": "dft", "known_error": "On metals of V to Ni other than oxides and halides in our tests, it told rightly whether a magnet has a net moment or is an antiferromagnet in 82 of 96, made strong magnets' net moments 14% too large on average, and gave moments to 13 of 22 that have no magnetic order. Its competing phases and elements may have used any of our builds. Put on one zero, their energies agreed within 0.13 meV per atom in nine of ten, but about one magnetic run in fifty ended in another state."}, "notes": ["The moments are spins alone, and a site's is that within a sphere whose radius is about 0.4 of its atom's shortest bond.", "A label such as Se1 counts that element's sites, in the structure's order.", "The values with spin–orbit coupling rest on a further run, with no atom moved and the spins started along c. All the others leave it out.", "Plain r²SCAN's moments in the antiferromagnetic metals that we tested were about right where the measured ones are large, but 1 to 2 μB too high where those are about 2 μB or less. Plain r²SCAN also gives moments, small or large, to many metals that have no magnetic order.", "Without a U, r²SCAN+rVV10 can turn an insulating sulfide or selenide with moments into a metal, as r²SCAN did GaV₄S₈ in our tests, though most such metals had no gap in HSE06 either."], "caution": "Some of these results are doubtful; see the notes after them.", "values": {"magnetic_order": "antiferromagnetic", "kind_of_order_is_decided_in_this_method": true, "net_moment_μB_per_formula_unit": 0.0, "site_moments_μB": {"V": [1.18, -1.18], "Se1": [0.05, -0.05], "Se2": [0.04, -0.04]}, "with_spin_orbit": {"sizes_of_spin_moments_μB": {"V": 1.17}}, "without_it_on_the_same_k_points": {"sizes_of_spin_moments_μB": {"V": 1.17}}, "list_of_orders": [{"order": "the ground state's order (spins opposed in none of the V–V pairs at 3.34 Å, all at 3.65 Å, all at 5.50 Å and none at 6.60 Å)", "energy_meV_per_magnetic_atom": -81}, {"order": "spins opposed in none of the V–V pairs at 3.34 Å, all at 3.65 Å, all at 5.50 Å and all at 6.60 Å", "energy_meV_per_magnetic_atom": -79}, {"order": "spins opposed in all of the V–V pairs at 3.34 Å, half at 3.65 Å, none at 5.50 Å and all at 6.60 Å", "energy_meV_per_magnetic_atom": -45}, {"order": "spins opposed in none of the V–V pairs at 3.34 Å, all at 3.65 Å, none at 5.50 Å and none at 6.60 Å", "energy_meV_per_magnetic_atom": -10.1}, {"order": "parallel spins", "energy_meV_per_magnetic_atom": 0}]}, "structure": {"cell": {"a": 16.035, "b": 3.346, "c": 7.479, "beta": 111.34}, "sites": [["V", "4i", 0.3423, 0, 0.6837], ["W", "2a", 0, 0, 0], ["Se", "4i", 0.1683, 0, 0.0822], ["Se", "4i", 0.1707, 0, 0.5734], ["Se", "4i", 0.497, 0, 0.2536]], "relaxed_in": "r²SCAN+rVV10", "starting_structure": "a calculated one from the Alexandria database"}, "ground_state": {"method": "r²SCAN+rVV10", "program": "dft", "energy_above_hull_meV_per_atom": 88}, "notes_on_the_results": {"notes": ["By their coarse meshes of k-points, the list's energies can be several meV off.", "Spins are parallel out to 3.35 Å, and opposed in all of the V–V pairs at 3.63 Å.", "This is the lowest state found from 27 collinear starts. The list's distances and energies, per V, are from rougher runs with fewer k-points, on one structure close to the final one. With the two compared states relaxed and with the full k-points, this state lies 41 meV per V below parallel spins. The list leaves out further states, from −2.1 up.", "By our own fit to the orders' energies, the couplings compete. So a non-collinear order, which this search leaves out, is likely to be lower."]}}